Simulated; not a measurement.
{"formula": "NiO2", "space_group": "P6_3mc", "property": "phonon spectrum", "method": {"name": "harmonic phonons by finite displacements in r²SCAN+U+rVV10", "program": "The DFT code for the forces and phonopy 4.13 for the interpolation, with our own scripts for the force constants and sums", "known_error": "In our tests of r²SCAN on insulators without moments, the highest optical frequency at Γ, without any longitudinal shift, was typically 1.3% from the measured one (91 crystals) and the entropy at 298 K 1.2% (62), with nine in ten within about 6 and 4%, but one soft polar mode was 30% too low."}, "notes": ["The force constants are from frozen waves at 8 distinct wavevectors, on a superlattice that is at least 11 Å across.", "The LO–TO splitting is from Born charges and ε∞ found by perturbation theory with r²SCAN+U.", "The sums over the modes are given whether or not the crystal survives to each temperature, and leave out anharmonicity and thermal expansion.", "An instability between the calculated wavevectors could be missed, as could a weak one to a uniform strain.", "The Debye temperature is that of a Debye spectrum with the same mean frequency, and can lie far from the usual one, which rests on the sound waves.", "The dispersion's lines are in the reciprocal axes of the conventional cell, and run from Γ up to the wave that doubles the primitive cell. A point with * is interpolated, which is least sure for the lowest branches, and can make a real mode imaginary. At ζ = 0 the longitudinal modes have their shift for that direction.", "The remaining notes are on the crystal's structure and ground state.", "In a compound of low-spin Fe, Co or Ni without moments, the gap in r²SCAN+U+rVV10 can be too wide as well as too narrow."], "caution": "Some of these results are doubtful; see the notes after them.", "structure": {"cell": {"a": 2.77, "c": 8.703}, "sites": [["Ni", "2b", "1/3", "2/3", 0], ["O", "2a", 0, 0, 0.1085], ["O", "2b", "1/3", "2/3", 0.3916]], "relaxed_in": "r²SCAN+U+rVV10 (U = 2.4 eV on Ni)", "starting_structure": "a calculated one from the Alexandria database"}, "values": {"has_imaginary_modes": false, "highest_frequency_cm-1": 703, "optical_frequencies_at_gamma_cm-1": [39, 39, 76, 543, 543, 546, 546, 593, 601, 601, 604, 606, 606, 692, 703], "frequencies_at_zone_boundary_cm-1": {"A": [28, 28, 28, 28, 53, 53, 544, 544, 544, 544, 598, 598, 603, 603, 603, 603, 700, 700], "M": [250, 258, 313, 315, 468, 469, 470, 475, 509, 514, 565, 575, 591, 595, 613, 616, 658, 663], "L": [254, 254, 314, 314, 468, 468, 473, 473, 511, 511, 570, 570, 593, 593, 614, 614, 660, 660]}, "dispersion_cm-1": {"(ζ, 0, 0)": {"ζ = 0": [0, 0, 0, 39, 39, 76, 543, 543, 546, 546, 593, 601, 604, 606, 606, 692, 698, 703], "ζ = 1/8*": [34, 72, 96, 105, 154, 159, 545, 549, 558, 562, 592, 596, 598, 607, 646, 673, 678, 696], "ζ = 1/4": [116, 125, 187, 193, 285, 288, 550, 555, 573, 574, 576, 579, 594, 605, 622, 626, 672, 688], "ζ = 3/8*": [203, 215, 269, 273, 392, 397, 526, 535, 536, 539, 560, 570, 587, 591, 620, 623, 662, 673], "ζ = 1/2": [250, 258, 313, 315, 468, 469, 470, 475, 509, 514, 565, 575, 591, 595, 613, 616, 658, 663]}, "(ζ, ζ, 0)": {"ζ = 0": [0, 0, 0, 39, 39, 76, 543, 543, 546, 546, 593, 601, 604, 606, 606, 692, 698, 703], "ζ = 1/6*": [134, 137, 233, 237, 313, 317, 558, 558, 567, 571, 573, 574, 607, 613, 620, 627, 650, 660], "ζ = 1/4": [219, 224, 345, 346, 415, 418, 517, 520, 564, 565, 567, 569, 598, 608, 612, 615, 630, 633], "ζ = 1/3*": [259, 259, 419, 420, 420, 421, 523, 528, 528, 532, 553, 553, 604, 612, 612, 620, 631, 631], "ζ = 1/2": [250, 258, 313, 315, 468, 469, 470, 475, 509, 514, 565, 575, 591, 595, 613, 616, 658, 663]}, "(0, 0, ζ)": {"ζ = 0": [0, 0, 0, 39, 39, 76, 543, 543, 546, 546, 593, 601, 601, 604, 606, 606, 696, 703], "ζ = 1/8*": [8, 8, 15, 38, 38, 75, 543, 543, 545, 545, 593, 601, 601, 604, 606, 606, 697, 703], "ζ = 1/4*": [15, 15, 29, 36, 36, 70, 543, 543, 545, 545, 594, 601, 601, 602, 605, 605, 698, 702], "ζ = 3/8*": [22, 22, 32, 32, 42, 63, 543, 543, 545, 545, 596, 600, 602, 602, 604, 604, 699, 701], "ζ = 1/2": [28, 28, 28, 28, 53, 53, 544, 544, 544, 544, 598, 598, 603, 603, 603, 603, 700, 700]}}, "density_of_states": {"bin_width_cm-1": 40, "percent_of_modes": [0, 2, 2, 2, 3, 4, 5, 4, 3, 3, 3, 2, 5, 13, 22, 17, 8, 2]}, "mean_frequency_cm-1": 481, "mean_frequency_by_element_cm-1": {"Ni": 378, "O": 533}, "debye_temperature_of_the_mean_frequency_K": 923, "widest_gap_cm-1": 0, "zero_point_energy_meV_per_atom": 89.5, "vibrational_free_energy_meV_per_atom": {"50 K": 89, "100 K": 89, "200 K": 84, "298 K": 75, "600 K": 15, "1000 K": -117}, "vibrational_entropy_J_per_K_mol_atoms": {"50 K": 0.5, "100 K": 2.0, "200 K": 6.6, "298 K": 11.9, "600 K": 25.5, "1000 K": 37.3}, "isochoric_heat_capacity_J_per_K_mol_atoms": {"50 K": 1.1, "100 K": 3.5, "200 K": 10.6, "298 K": 16.0, "600 K": 22.1, "1000 K": 23.9}, "isochoric_specific_heat_at_298_K_J_per_g_K": 0.529, "mean_on_site_force_constant_N_per_m": {"Ni": 611, "O": 285}, "rms_displacement_along_one_axis_at_298_K_Å": {"Ni": 0.075, "O": 0.084}, "rms_displacement_along_one_axis_at_0_K_Å": {"Ni": 0.034, "O": 0.05}, "rms_displacement_by_axis_at_298_K_Å": {"Ni": {"c": 0.109, "perpendicular to c": 0.049}, "O": {"c": 0.112, "perpendicular to c": 0.066}}}, "ground_state": {"method": "r²SCAN+U+rVV10", "program": "dft", "energy_above_hull_meV_per_atom": 155, "magnetic_order": "none"}, "notes_on_the_results": {"notes": ["The optical frequencies at Γ are without the shift of the longitudinal modes, which takes none above the highest.", "The zone's boundary is listed only where a wave doubles the cell. The softest mode there has 65% of its kinetic energy on Ni and 35% on O, and moves the atoms mostly perpendicular to c.", "The spectrum has no gap wider than 6 cm⁻¹.", "The displacements are rough, since they rest on long waves that slide layers, chains or molecules past one another."]}, "run_times": {"this_property": ["r²SCAN+U+rVV10 single point, 7 runs (6 atoms, 576 k-points): 10 to 24 s each on 4 vCPUs (AMD EPYC), summing to 2.4 min.", "r²SCAN+U+rVV10 single point, 37 runs: from 11 s (12 atoms, 288 k-points) to 26 s (24 atoms, 144 k-points) on 16 vCPUs (AMD EPYC), summing to 11 min.", "r²SCAN+U DFPT permittivity and Born charges with their ground state (6 atoms, 300 k-points, further k-points of its own for the field's response): 37 s on 4 vCPUs (AMD EPYC).", "phonopy, phonon spectrum and thermal properties from given force constants (6 atoms): 2 s on 4 vCPUs (Intel Xeon).", "phonopy, phonon density of states from given force constants (6 atoms): 2 s on 4 vCPUs (Intel Xeon).", "phonopy, phonon dispersion from given force constants (6 atoms): 1 s on 4 vCPUs (Intel Xeon).", "Together these used 3.1 vCPU-hours."]}}